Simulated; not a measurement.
{"formula": "PbCuAsS3", "space_group": "Pmn2_1", "property": "an insulator's band gap by Slater's half-occupation idea, a semilocal stand-in for GW", "method": {"name": "the DFT-1/2 method, starting from the crystal as relaxed in r²SCAN", "program": "VASP 6.6.1; Quantum ESPRESSO 7.5 for the free atoms' tabulated potentials", "run_in": "PBEsol-1/2", "in_general": "Ferreira, Marques and Teles's method (2008) adds to PBEsol the change in an atom's potential on losing half an electron, cut off to give the widest gap. It is self-consistent, without spin–orbit coupling. Against Tran and Blaha's measured gaps (2017), ours average 0.3 eV too wide for 32 semiconductors (at worst 1.0), and too narrow for five wide-gap oxides (0.5), seven wide-gap halides (1.0), and copper(I) oxide and halides (0.9). Quantum ESPRESSO's atomic code gives that change in the potential, and VASP the levels. Our own scripts trim the change, add it to the PAW data, choose the shells and radii, and find the band edges.", "caveats": ["The compounds of copper(I) that we compared with measurement have much Cu d at the top too. On average the gaps of three halides and an oxide came out 0.9 eV too narrow, and those of six chalcopyrites with S, Se or Te 0.3 eV.", "Its base functional and its rule for d shells were kept here partly because the alternatives overshot measured gaps further, and this crystal may have been among those compared."]}, "notes": ["In plain PBEsol, the valence top's projection on the atoms' orbitals is 57% Cu d and 39% S p. Half an electron was taken from each of Cu 3d and S 3p."], "structure": {"cell": {"a": 7.615, "b": 8.148, "c": 8.954}, "sites": [["Pb", "2a", 0, 0.0485, 0], ["Pb", "2a", 0, 0.419, 0.308], ["Cu", "4b", 0.239, 0.226, 0.7304], ["As", "2a", 0, -0.0002, 0.4667], ["As", "2a", 0, 0.5671, 0.8814], ["S", "2a", 0, 0.2472, 0.5828], ["S", "2a", 0, 0.7177, 0.1], ["S", "4b", 0.2249, 0.0467, 0.3039], ["S", "4b", 0.2279, 0.3953, 0.9373]], "relaxed_in": "r²SCAN", "starting_structure": "a measured one from the Crystallography Open Database"}, "values": {"band_gap_in_PBEsol-1/2_in_eV": 2.08, "excess_of_the_least_direct_gap_over_the_band_gap_in_PBEsol-1/2_in_eV": 0.04}, "notes_on_the_results": {"notes": ["Band gap in PBEsol-1/2, by VASP, on the structure that r²SCAN gave: 2.08 eV, indirect, from Γ to a point near k = (0, 0.23, 0). At their nearest, the two edges' k-points lie 0.18 Å⁻¹ apart. The least direct gap is 2.12 eV, at a point near k = (0, 0.17, 0). Here k is in the reciprocal axes of the conventional cell.", "The radii were scanned on a coarser k-mesh, where plain PBEsol gives a gap of 0.74 eV. With Cu 3d's potential cut off at 1.82, 2.13 and 2.50 Å, the gap is 2.07, 2.09 and 2.08 eV, against 1.23 without it, so 2.16 Å was taken, at the peak of a curve through those. With S 3p's potential cut off at 1.52, 1.78 and 2.08 Å, the gap is 1.98, 2.09 and 1.97 eV, against 1.21 without it, so 1.78 Å was taken.", "With the correction, the projection is 46% S p and 28% Cu d at the valence top, and 29% Pb p, 24% As p, 17% S s and 12% S p at the conduction bottom. The compounds of copper(I) that we compared with measurement have much Cu d at the top too. On average the gaps of three halides and an oxide came out 0.9 eV too narrow, and those of six chalcopyrites with S, Se or Te 0.3 eV. Spin–orbit coupling, which is left out, would lower a bottom of Pb p and narrow the gap.", "Band gap in r²SCAN itself, by our DFT code in the ground state: 1.05 eV, indirect, from Γ to a point near k = (0, 0.18, 0)."]}, "run_times": {"this_calculation": ["VASP, PBEsol-1/2 ground state and band-edge search, with the coarser runs that choose the correction (24 atoms, 3×3×3 k-mesh): 29 min on 16 vCPUs (Intel Xeon)."]}}